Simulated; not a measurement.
{"series": "the reactions of one O vacancy (at O38, a vacancy of O) in a stack of amorphous La₂O₃ on amorphous SiO₂, by the reagent", "what_changes": "the reagent", "about": "These values are gathered from the members' own records, and the series may have further members that aren't given here. A pair of members is compared in the methods that have both. The methods disagree on it if two put it in opposite orders, each by more than any stated margin, and it's otherwise too close to tell if one is within that margin. Signs are counted likewise. A percentage is null where the mean size is within the margin. Agreement between methods doesn't show that they're right.", "quantities": [{"quantity": "the barrier from the start, in eV", "methods_and_checks": [{"for": ["H that leaves"], "about": "Plane-wave PAW DFT, with waves that fade out about a cutoff of 510 eV and end at 561, the one k-point (¼, ¼, ¼) and 0.01 eV of Gaussian smearing. A learned potential proposed each route, and r²SCAN and HSE06 each relaxed its ends and its elastic band, unless a member's note says otherwise. The other hybrids are single points on HSE06's path, and the other functionals on r²SCAN's. Each member has its own lowest route, so the partner atoms can differ, as well as what the series changes. A route has a start and an end. Each is this route's own local minimum, with the reactants or the products side by side, and their lowest form can lie well under it. Against 10 measured activation energies of H₂'s reaction with dangling bonds and of the H's loss, with zero-point terms, HSE06 was 0.35 eV off on average (16% of their size). That missed our marks, but beat predicting no change between like cases. The others' mean misses were: HISS 0.36 eV (17%), r²SCAN 0.39 eV (18%). At the Si and Ge of a channel, its barriers counted from H₂ in the gas were on average 0.33 eV too low (21%), and its energies to free an H atom 0.48 eV too high (18%). Some of the measured barriers count from H₂ dissolved in the oxide, which could move that first error by 0.1 eV (6%) either way. Those are all in Si, SiGe, SiC or SiO₂, and no other material's, passivant's or step's energy was checked."}, {"for": ["HF", "H₂", "H₂O", "an H atom"], "about": "Plane-wave PAW DFT, with waves that fade out about a cutoff of 510 eV and end at 561, the one k-point (¼, ¼, ¼) and 0.01 eV of Gaussian smearing. A learned potential proposed each route, and r²SCAN and HSE06 each relaxed its ends and its elastic band, unless a member's note says otherwise. The other hybrids are single points on HSE06's path, and the other functionals on r²SCAN's. Each member has its own lowest route, so the partner atoms can differ, as well as what the series changes. A route has a start and an end. Each is this route's own local minimum, with the reactants or the products side by side, and their lowest form can lie well under it. A site alone was relaxed once from the clean stack's structure, with no search for lower forms. Against 10 measured activation energies of H₂'s reaction with dangling bonds and of the H's loss, with zero-point terms, HSE06 was 0.35 eV off on average (16% of their size). That missed our marks, but beat predicting no change between like cases. The others' mean misses were: HISS 0.36 eV (17%), r²SCAN 0.39 eV (18%). At the Si and Ge of a channel, its barriers counted from H₂ in the gas were on average 0.33 eV too low (21%), and its energies to free an H atom 0.48 eV too high (18%). Some of the measured barriers count from H₂ dissolved in the oxide, which could move that first error by 0.1 eV (6%) either way. Those are all in Si, SiGe, SiC or SiO₂, and no other material's, passivant's or step's energy was checked."}], "members": [{"member": "H that leaves", "note": "The step is Si–H–Si → Si–Si + H on a nearby anion, in a cell of charge +1. In r²SCAN the program warned that an end may lie above its minimum, which would make the barrier from it too low. In r²SCAN the path dips at least 0.08 eV under its end on that side of the top, so the barrier from that dip is higher. In r²SCAN another route's end, with the products placed otherwise, lies 1.11 eV under this one's, so the barrier from there is that much higher. The two paths differ in whether La34–O64 changes, so some of the functionals' spread may come from that.", "HSE06": 2.02, "HISS": 2.2, "r²SCAN": 1.99}, {"member": "HF", "note": "The step is Si–Si + HF → Si–F + H–Si. In HSE06 and r²SCAN an atom over 5 Å away moves by over 0.4 Å between the ends, so the energies may include a change in the stack itself. In r²SCAN another route's end, with the products placed otherwise, lies 0.40 eV under this one's, so the barrier from there is that much higher. The two paths differ in whether La8–O81, La19–O168, La8–O195, La16–O87, La19–O177 and La25–O185 change, so some of the functionals' spread may come from that.", "HSE06": 1.6, "r²SCAN": 1.52, "r²SCAN+rVV10": 1.53, "RPBE": 1.43}, {"member": "H₂", "note": "The step is Si–Si + H₂ → Si–H + H–Si. In HSE06 and r²SCAN an atom over 5 Å away moves by over 0.4 Å between the ends, so the energies may include a change in the stack itself. The two paths differ in whether La8–O81, La19–O168, La16–O87 and La19–O177 change, so some of the functionals' spread may come from that.", "HSE06": 2.2, "HISS": 2.31, "r²SCAN": 2.17, "r²SCAN+rVV10": 2.18, "RPBE": 2.22}, {"member": "H₂O", "note": "The step is Si–Si + H₂O → Si–OH + H–Si. In r²SCAN another route's start, with the reactants placed otherwise, lies 0.05 eV under this one's, so the barrier from there is that much higher."}, {"member": "an H atom", "note": "The step is Si–Si + a free H atom → Si• + H–Si, or a bridge of H. In r²SCAN an atom over 5 Å away moves by over 0.4 Å between the ends, so the energies may include a change in the stack itself. In r²SCAN the start lies under 0.03 eV below the top, and so is hardly a minimum.", "HSE06": 0.08, "HISS": 0.07, "LC-ωPBE": 0.08, "r²SCAN": 0.01, "r²SCAN+rVV10": 0.01, "RPBE": 0.11}]}, {"quantity": "the reverse barrier, in eV", "methods_and_checks": [{"for": ["H that leaves"], "about": "Plane-wave PAW DFT, with waves that fade out about a cutoff of 510 eV and end at 561, the one k-point (¼, ¼, ¼) and 0.01 eV of Gaussian smearing. A learned potential proposed each route, and r²SCAN and HSE06 each relaxed its ends and its elastic band, unless a member's note says otherwise. The other hybrids are single points on HSE06's path, and the other functionals on r²SCAN's. Each member has its own lowest route, so the partner atoms can differ, as well as what the series changes. A route has a start and an end. Each is this route's own local minimum, with the reactants or the products side by side, and their lowest form can lie well under it. Against 10 measured activation energies of H₂'s reaction with dangling bonds and of the H's loss, with zero-point terms, HSE06 was 0.35 eV off on average (16% of their size). That missed our marks, but beat predicting no change between like cases. The others' mean misses were: HISS 0.36 eV (17%), r²SCAN 0.39 eV (18%). At the Si and Ge of a channel, its barriers counted from H₂ in the gas were on average 0.33 eV too low (21%), and its energies to free an H atom 0.48 eV too high (18%). Some of the measured barriers count from H₂ dissolved in the oxide, which could move that first error by 0.1 eV (6%) either way. Those are all in Si, SiGe, SiC or SiO₂, and no other material's, passivant's or step's energy was checked."}, {"for": ["HF", "H₂", "H₂O", "an H atom"], "about": "Plane-wave PAW DFT, with waves that fade out about a cutoff of 510 eV and end at 561, the one k-point (¼, ¼, ¼) and 0.01 eV of Gaussian smearing. A learned potential proposed each route, and r²SCAN and HSE06 each relaxed its ends and its elastic band, unless a member's note says otherwise. The other hybrids are single points on HSE06's path, and the other functionals on r²SCAN's. Each member has its own lowest route, so the partner atoms can differ, as well as what the series changes. A route has a start and an end. Each is this route's own local minimum, with the reactants or the products side by side, and their lowest form can lie well under it. A site alone was relaxed once from the clean stack's structure, with no search for lower forms. Against 10 measured activation energies of H₂'s reaction with dangling bonds and of the H's loss, with zero-point terms, HSE06 was 0.35 eV off on average (16% of their size). That missed our marks, but beat predicting no change between like cases. The others' mean misses were: HISS 0.36 eV (17%), r²SCAN 0.39 eV (18%). At the Si and Ge of a channel, its barriers counted from H₂ in the gas were on average 0.33 eV too low (21%), and its energies to free an H atom 0.48 eV too high (18%). Some of the measured barriers count from H₂ dissolved in the oxide, which could move that first error by 0.1 eV (6%) either way. Those are all in Si, SiGe, SiC or SiO₂, and no other material's, passivant's or step's energy was checked."}], "members": [{"member": "H that leaves", "note": "The step is Si–H–Si → Si–Si + H on a nearby anion, in a cell of charge +1. In r²SCAN the program warned that an end may lie above its minimum, which would make the barrier from it too low. In r²SCAN the path dips at least 0.08 eV under its end on that side of the top, so the barrier from that dip is higher. In r²SCAN another route's end, with the products placed otherwise, lies 1.11 eV under this one's, so the barrier from there is that much higher. The two paths differ in whether La34–O64 changes, so some of the functionals' spread may come from that.", "HSE06": 1.92, "HISS": 2.04}, {"member": "HF", "note": "The step is Si–Si + HF → Si–F + H–Si. In HSE06 and r²SCAN an atom over 5 Å away moves by over 0.4 Å between the ends, so the energies may include a change in the stack itself. In r²SCAN another route's end, with the products placed otherwise, lies 0.40 eV under this one's, so the barrier from there is that much higher. The two paths differ in whether La8–O81, La19–O168, La8–O195, La16–O87, La19–O177 and La25–O185 change, so some of the functionals' spread may come from that.", "HSE06": 2.77, "HISS": 3.1, "r²SCAN": 2.71, "r²SCAN+rVV10": 2.7, "RPBE": 2.13}, {"member": "H₂", "note": "The step is Si–Si + H₂ → Si–H + H–Si. In HSE06 and r²SCAN an atom over 5 Å away moves by over 0.4 Å between the ends, so the energies may include a change in the stack itself. The two paths differ in whether La8–O81, La19–O168, La16–O87 and La19–O177 change, so some of the functionals' spread may come from that.", "HSE06": 2.67, "HISS": 2.96, "r²SCAN": 2.56, "r²SCAN+rVV10": 2.55, "RPBE": 2.2}, {"member": "H₂O", "note": "The step is Si–Si + H₂O → Si–OH + H–Si. In r²SCAN another route's start, with the reactants placed otherwise, lies 0.05 eV under this one's, so the barrier from there is that much higher.", "HSE06": 3.14, "HISS": 3.48, "r²SCAN": 3.12, "r²SCAN+rVV10": 3.12, "RPBE": 2.67}, {"member": "an H atom", "note": "The step is Si–Si + a free H atom → Si• + H–Si, or a bridge of H. In r²SCAN an atom over 5 Å away moves by over 0.4 Å between the ends, so the energies may include a change in the stack itself. In r²SCAN the start lies under 0.03 eV below the top, and so is hardly a minimum.", "HSE06": 1.29, "LC-ωPBE": 1.28, "r²SCAN": 1.27, "r²SCAN+rVV10": 1.25, "RPBE": 1.1}]}, {"quantity": "the reaction energy, in eV", "methods_and_checks": [{"for": ["H that leaves"], "about": "Plane-wave PAW DFT, with waves that fade out about a cutoff of 510 eV and end at 561, the one k-point (¼, ¼, ¼) and 0.01 eV of Gaussian smearing. A learned potential proposed each route, and r²SCAN and HSE06 each relaxed its ends and its elastic band, unless a member's note says otherwise. The other hybrids are single points on HSE06's path, and the other functionals on r²SCAN's. Each member has its own lowest route, so the partner atoms can differ, as well as what the series changes. A route has a start and an end. Each is this route's own local minimum, with the reactants or the products side by side, and their lowest form can lie well under it. Against 10 measured activation energies of H₂'s reaction with dangling bonds and of the H's loss, with zero-point terms, HSE06 was 0.35 eV off on average (16% of their size). That missed our marks, but beat predicting no change between like cases. The others' mean misses were: HISS 0.36 eV (17%), r²SCAN 0.39 eV (18%). At the Si and Ge of a channel, its barriers counted from H₂ in the gas were on average 0.33 eV too low (21%), and its energies to free an H atom 0.48 eV too high (18%). Some of the measured barriers count from H₂ dissolved in the oxide, which could move that first error by 0.1 eV (6%) either way. Those are all in Si, SiGe, SiC or SiO₂, and no other material's, passivant's or step's energy was checked."}, {"for": ["HF", "H₂", "H₂O", "an H atom"], "about": "Plane-wave PAW DFT, with waves that fade out about a cutoff of 510 eV and end at 561, the one k-point (¼, ¼, ¼) and 0.01 eV of Gaussian smearing. A learned potential proposed each route, and r²SCAN and HSE06 each relaxed its ends and its elastic band, unless a member's note says otherwise. The other hybrids are single points on HSE06's path, and the other functionals on r²SCAN's. Each member has its own lowest route, so the partner atoms can differ, as well as what the series changes. A route has a start and an end. Each is this route's own local minimum, with the reactants or the products side by side, and their lowest form can lie well under it. A site alone was relaxed once from the clean stack's structure, with no search for lower forms. Against 10 measured activation energies of H₂'s reaction with dangling bonds and of the H's loss, with zero-point terms, HSE06 was 0.35 eV off on average (16% of their size). That missed our marks, but beat predicting no change between like cases. The others' mean misses were: HISS 0.36 eV (17%), r²SCAN 0.39 eV (18%). At the Si and Ge of a channel, its barriers counted from H₂ in the gas were on average 0.33 eV too low (21%), and its energies to free an H atom 0.48 eV too high (18%). Some of the measured barriers count from H₂ dissolved in the oxide, which could move that first error by 0.1 eV (6%) either way. Those are all in Si, SiGe, SiC or SiO₂, and no other material's, passivant's or step's energy was checked."}], "members": [{"member": "H that leaves", "note": "The step is Si–H–Si → Si–Si + H on a nearby anion, in a cell of charge +1. In r²SCAN the program warned that an end may lie above its minimum, which would make the barrier from it too low. In r²SCAN the path dips at least 0.08 eV under its end on that side of the top, so the barrier from that dip is higher. In r²SCAN another route's end, with the products placed otherwise, lies 1.11 eV under this one's, so the barrier from there is that much higher. The two paths differ in whether La34–O64 changes, so some of the functionals' spread may come from that.", "HSE06": 0.1, "HISS": 0.16, "r²SCAN": 0.27}, {"member": "HF", "note": "The step is Si–Si + HF → Si–F + H–Si. In HSE06 and r²SCAN an atom over 5 Å away moves by over 0.4 Å between the ends, so the energies may include a change in the stack itself. In r²SCAN another route's end, with the products placed otherwise, lies 0.40 eV under this one's, so the barrier from there is that much higher. The two paths differ in whether La8–O81, La19–O168, La8–O195, La16–O87, La19–O177 and La25–O185 change, so some of the functionals' spread may come from that.", "HISS": -1.39, "r²SCAN": -1.19, "RPBE": -0.7}, {"member": "H₂", "note": "The step is Si–Si + H₂ → Si–H + H–Si. In HSE06 and r²SCAN an atom over 5 Å away moves by over 0.4 Å between the ends, so the energies may include a change in the stack itself. The two paths differ in whether La8–O81, La19–O168, La16–O87 and La19–O177 change, so some of the functionals' spread may come from that.", "HSE06": -0.47, "HISS": -0.65, "r²SCAN": -0.39, "r²SCAN+rVV10": -0.37, "RPBE": 0.03}, {"member": "H₂O", "note": "The step is Si–Si + H₂O → Si–OH + H–Si. In r²SCAN another route's start, with the reactants placed otherwise, lies 0.05 eV under this one's, so the barrier from there is that much higher.", "HSE06": -1.43, "r²SCAN": -1.49, "r²SCAN+rVV10": -1.48, "RPBE": -0.97}, {"member": "an H atom", "note": "The step is Si–Si + a free H atom → Si• + H–Si, or a bridge of H. In r²SCAN an atom over 5 Å away moves by over 0.4 Å between the ends, so the energies may include a change in the stack itself. In r²SCAN the start lies under 0.03 eV below the top, and so is hardly a minimum.", "HSE06": -1.21, "HISS": -1.28, "LC-ωPBE": -1.2, "r²SCAN": -1.26, "r²SCAN+rVV10": -1.24, "RPBE": -0.99}]}, {"quantity": "the top's height over the separated reactants, with the site neutral, any molecule in the gas and any carrier at the band edge of amorphous La₂O₃, in eV", "methods_and_checks": ["Plane-wave PAW DFT, with waves that fade out about a cutoff of 510 eV and end at 561, the one k-point (¼, ¼, ¼) and 0.01 eV of Gaussian smearing. A learned potential proposed each route, and r²SCAN and HSE06 each relaxed its ends and its elastic band, unless a member's note says otherwise. The other hybrids are single points on HSE06's path, and the other functionals on r²SCAN's. Each member has its own lowest route, so the partner atoms can differ, as well as what the series changes. A route has a start and an end. Each is this route's own local minimum, with the reactants or the products side by side, and their lowest form can lie well under it. A site alone was relaxed once from the clean stack's structure, with no search for lower forms. Against 10 measured activation energies of H₂'s reaction with dangling bonds and of the H's loss, with zero-point terms, HSE06 was 0.35 eV off on average (16% of their size). That missed our marks, but beat predicting no change between like cases. The others' mean misses were: HISS 0.36 eV (17%), r²SCAN 0.39 eV (18%). At the Si and Ge of a channel, its barriers counted from H₂ in the gas were on average 0.33 eV too low (21%), and its energies to free an H atom 0.48 eV too high (18%). Some of the measured barriers count from H₂ dissolved in the oxide, which could move that first error by 0.1 eV (6%) either way. Those are all in Si, SiGe, SiC or SiO₂, and no other material's, passivant's or step's energy was checked."], "members": [{"member": "HF", "note": "The step is Si–Si + HF → Si–F + H–Si. In HSE06 and r²SCAN an atom over 5 Å away moves by over 0.4 Å between the ends, so the energies may include a change in the stack itself. In r²SCAN another route's end, with the products placed otherwise, lies 0.40 eV under this one's, so the barrier from there is that much higher. The two paths differ in whether La8–O81, La19–O168, La8–O195, La16–O87, La19–O177 and La25–O185 change, so some of the functionals' spread may come from that.", "HSE06": 1.26, "HISS": 1.31, "r²SCAN": 0.93, "r²SCAN+rVV10": 0.8, "RPBE": 1.33}, {"member": "H₂", "note": "The step is Si–Si + H₂ → Si–H + H–Si. In HSE06 and r²SCAN an atom over 5 Å away moves by over 0.4 Å between the ends, so the energies may include a change in the stack itself. The two paths differ in whether La8–O81, La19–O168, La16–O87 and La19–O177 change, so some of the functionals' spread may come from that.", "HSE06": 2.3, "HISS": 2.4, "r²SCAN": 2.15, "r²SCAN+rVV10": 2.07, "RPBE": 2.38}, {"member": "H₂O", "note": "The step is Si–Si + H₂O → Si–OH + H–Si. In r²SCAN another route's start, with the reactants placed otherwise, lies 0.05 eV under this one's, so the barrier from there is that much higher."}, {"member": "an H atom", "note": "The step is Si–Si + a free H atom → Si• + H–Si, or a bridge of H. In r²SCAN an atom over 5 Å away moves by over 0.4 Å between the ends, so the energies may include a change in the stack itself. In r²SCAN the start lies under 0.03 eV below the top, and so is hardly a minimum.", "HSE06": 0.08, "HISS": 0.05, "LC-ωPBE": 0.06, "r²SCAN": -0.11, "r²SCAN+rVV10": -0.17, "RPBE": 0.09}]}]}